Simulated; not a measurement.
{"formula": "Cs2NaPuCl6", "space_group": "Fm-3m", "property": "magnetic ground state among collinear orders", "method": {"name": "r²SCAN+rVV10", "program": "dft", "known_error": "On compounds of Ce, Yb and the actinides in our tests, it told rightly whether a magnet has a net moment or is an antiferromagnet in 29 of 41, and gave moments to 30 of 43 that have no magnetic order."}, "notes": ["The moments are spins alone, and a site's is that within a sphere whose radius is about 0.4 of its atom's shortest bond.", "A partly filled 5f shell has several states in r²SCAN, and a calculation can end in one that is up to 0.1 eV per atom above the lowest, with another gap and another ranking of the magnetic orders.", "The moments on plutonium are the spins alone, without the orbital moment, which opposes the spin and is usually as large or larger. The real moments on plutonium, and their order, may be quite different, or they may vanish. With five 5f electrons plutonium's real moment is about 1 μB at most, and with six it is zero, so a larger spin here doesn't mean a larger real moment.", "r²SCAN puts the filled 5f levels of plutonium too high and the empty ones too low, so the real gap may be much wider than r²SCAN's, as it was by 1.5 to 2 eV in our tests of three dioxides."], "caution": "Some of these results are doubtful; see the notes after them.", "structure": {"cell": {"a": 10.778}, "sites": [["Cs", "8c", 0.25, 0.25, 0.25], ["Na", "4a", 0, 0, 0], ["Pu", "4b", 0.5, 0.5, 0.5], ["Cl", "24e", 0.25, 0, 0]], "relaxed_in": "r²SCAN+rVV10", "starting_structure": "a calculated one from the Alexandria database"}, "values": {"magnetic_order": "ferromagnetic", "kind_of_order_is_decided_in_this_method": false, "net_moment_μB_per_formula_unit": 5.0, "magnetisation_T": 0.19, "site_moments_μB": {"Pu": 4.68}, "list_of_orders": [{"order": "parallel spins", "energy_meV_per_magnetic_atom": 0}, {"order": "spins opposed in half of the Pu–Pu pairs at 7.62 Å", "energy_meV_per_magnetic_atom": 0.0}, {"order": "spins opposed in 2/3 of the Pu–Pu pairs at 7.62 Å", "energy_meV_per_magnetic_atom": 0.1}]}, "ground_state": {"method": "r²SCAN+rVV10", "program": "dft", "energy_above_hull_meV_per_atom": null}, "notes_on_the_results": {"notes": ["By their coarse meshes of k-points, the list's energies can be several meV off.", "The magnetic order is undecided, since the lowest states are too close to rank with confidence. One of them has opposed spins and no net moment, and the values are for another. The spins lie 7.6 Å or more apart and hardly couple, so they would be paramagnetic at all but the lowest temperatures.", "This is the lowest state found from three collinear starts. The list's distances and energies, per Pu, are from rougher runs with fewer k-points, on the structure relaxed from parallel spins. With the full k-points, and relaxed only where that promised a gain, the best other state lies 0.3 meV per Pu higher.", "An order of the f orbitals strains the crystal by up to 0.2%, which is averaged out in the structure that is given.", "The f electrons can settle in several states here, and a plain start needn't reach the lowest. So after a first relaxation and search of the magnetic orders, the DFT code searched for it, on coarse settings and with no symmetry imposed. The r²SCAN+rVV10 structure and order were then found again, starting from that search's orbitals, which may have less symmetry than the structure that is given. A lower state may still exist, as in a larger cell. The starts and orders that this record tells of are the second search's. Each search of the orbitals was also tried with a negligible U, of 10⁻⁶ eV, which can change where it ends. The crystal isn't compared with competing phases, since their orbitals weren't searched in that way. The ground state wasn't run with spin–orbit coupling, since such a run can't be started from chosen orbitals here."]}}